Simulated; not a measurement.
{"formula": "SrPtAl", "space_group": "Pbcm", "property": "optical response and colour of a metal", "method": {"name": "r²SCAN", "program": "dft", "known_error": "In our tests on 21 metals, its reflectance near 633 nm missed the measured one by 4 percentage points in the median, but by 19 to 28 in copper, TiN and AuAl₂, and in an earlier test by 38 in VN."}, "notes": ["The spectrum is that of independent particles, without local fields or spin–orbit coupling. The free electrons' damping isn't calculated, but taken as 0.1 eV. The transitions between bands are smeared by 0.1 eV, and their lifetimes, which would smooth peaks and dips, are left out.", "A reflectance is a flat surface's at normal incidence, and the colour is that of its mirror reflection in daylight. They and ε are means over polarisations. The film is free-standing and has that mean ε, and the sunlight is AM1.5G. The sphere is far smaller than the wavelength, and a value for a range is a mean over photon energy. The dip is the lowest clear local minimum from 390 to 750 nm, and its place is only rough.", "The lowest plasmon is taken as the first energy at which ε₁ rises through zero with an ε₂ under 2, or under 5 if that zero is sharp. The strongest peak of energy loss can lie far higher. Over 8 eV ε₁ often grazes zero, so the plasmon can be many eV wide, and another zero could have counted. Its energy hasn't been tested against measurement."], "caution": "The crystal's structure or ground state is in some doubt; see the notes after the results.", "structure": {"cell": {"a": 6.211, "b": 7.576, "c": 5.841}, "sites": [["Sr", "4d", 0.1383, 0.0888, 0.25], ["Pt", "4d", 0.3603, 0.4791, 0.25], ["Al", "4c", 0.5744, 0.25, 0]], "relaxed_in": "r²SCAN", "starting_structure": "a calculated one, made by putting other elements into a structure from the Materials Project or the Crystallography Open Database and relaxing it with the learned potential PET-OMat"}, "values": {"unscreened_plasma_energy_of_free_electrons_eV": 3.65, "least_unscreened_plasma_energy_over_polarisations_eV": 1.89, "polarisation_of_plasmon_and_onset": "along b", "lowest_plasmon_eV": 11.33, "interband_onset_eV": null, "reflectance_percent": {"450 nm": 57, "550 nm": 52, "633 nm": 47, "650 nm": 47}, "permittivity_at_633_nm": {"ε1": 4.9, "ε2": 16}, "dip_in_reflectance": {"wavelength_nm": 690, "reflectance_percent": 46}, "interband_ε2": {"0.5 eV": 47, "0.75 eV": 28, "1 eV": 18, "1.25 eV": 14, "1.5 eV": 14, "2 eV": 16, "3 eV": 10, "5 eV": 4.9}, "colour_CIELAB": {"L*": 77, "a*": -4, "b*": -5, "C*": 6}, "sunlight_absorbed_by_an_opaque_piece_percent": 47, "daylight_through_a_10_nm_film_percent": 24, "width_of_hyperbolic_range_eV": 0.0, "absorption_of_a_small_sphere_in_water_um2_per_um3": {"400 to 700 nm": 16, "700 to 1350 nm": 6.4}, "mean_interband_ε2_from_800_to_2500_nm": 22}, "ground_state": {"method": "r²SCAN", "program": "dft", "energy_above_hull_meV_per_atom": 16, "magnetic_order": "none"}, "notes_on_the_results": {"notes": ["The free electrons' plasma energy is 3.65 eV (1.9 along a, 4.8 along b and 3.7 along c). The plasmon is given for light polarised along b, where the crystal conducts best. That polarisation's ε₁ first rises through zero at 1.96 eV, but with an ε₂ of 16 that is too damped to count as a plasmon. The lowest zero that is sharp, or has little loss, is the plasmon at 11.33 eV.", "Up to 8 eV, the mean ε₂ of the transitions between bands has a local peak of 21 at 2.3 eV. For light polarised along b, the ε₂ of the transitions between bands is already over 1 at 0.3 eV, the lowest energy that is looked at, so no onset is given. A clear window, in which it stays under 1 just above the plasmon, is looked for only where the plasmon lies under 5 eV.", "At 633 nm, by axis, ε is 11 + 10i along a, 0.01 + 16i along b and 3.9 + 21i along c. Depending on the polarisation, it reflects 38% along a, 50% along b and 52% along c, a contrast of 14 points.", "The absorption of a small sphere of it in water has no strong, clear peak between 0.5 and 5 eV, but rises to 89 μm² per μm³ by 5 eV. The sphere's plasmon needs ε₁ near −3.5 and a small ε₂.", "From 0.39 eV to 1.95 eV, ε₁ is negative for one polarisation and positive for another, and that is the widest of several such stretches. But to count as hyperbolic it has to be larger in size than ε₂ in both, and no such range is 0.05 eV wide. Within that stretch it comes nearest at 1.20 eV, where ε is 9.7 + 9.4i along a, −19 + 22i along b and 2.7 + 13i along c.", "The remaining notes are on the crystal's structure and ground state.", "The crystal lies 16 meV per atom above another structure of this formula, one from Alexandria in space group P4/nmm."]}, "run_times": {"this_property": ["r²SCAN single point with independent-particle optics (12 atoms, 200 k-points, 100-point k-mesh for the optics, 182 bands, k·p interpolation between the k-points): 3.4 min on 4 vCPUs (AMD EPYC)."]}}